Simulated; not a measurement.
{"material": "Zn₀.₆₂₅Cd₀.₃₇₅S/AlP on Zn₀.₃₇₅Mg₀.₆₂₅S(110)", "family": "junctions between semiconductors of different families", "design": {"substrate": "Zn0.375Mg0.625S", "face": "110", "first": "Zn0.625Cd0.375S", "second": "AlP"}, "junction": "Zn₀.₆₂₅Cd₀.₃₇₅S/AlP on Zn₀.₃₇₅Mg₀.₆₂₅S(110)", "substrate": "Zn0.375Mg0.625S", "face": "110", "method": "VASP. Each layer is strained to the substrate's lattice and relaxed in r²SCAN+rVV10. Its band edges are HSE06's, plus the shift that spin–orbit coupling gives the valence edge in r²SCAN. A superlattice of the two, relaxed in r²SCAN, lines them up. An alloy's conduction edge is the centre of its lowest unfolded valley. Its valence edge comes from the centre of its cell's three top levels, split again by the standard three-band formula, with its parents' calculated splitting under this strain and the cell's own strength of spin–orbit coupling.", "check_against_measurements": {"summary": "Against 14 measured junctions between families, the barrier for holes missed by 0.38 eV on average and by up to 0.75. Ten have germanium or its tin alloy as one side, six of them from one laboratory, and all ten steps came out too large in size. Only two join a III–V to a II–VI, and both came out about 0.2 eV too small. The other two, with silicon and copper chloride, came out 0.6 eV too small, and silicon-rich layers were left out of these rules after that was seen. Ten were measured on (001), where the offset depends on the interface's make-up, and all were calculated on (110). Barriers for electrons missed by 0.34 on average, their changes were no better than predicting none, and the gaps weren't scored.", "properties": {"barrier for holes": {"bar": "missed, with values 0.38 eV off on average against a bar of 0.34, though its error in a change is 0.17 where predicting no change has 0.49", "least_change_taken_as_resolved": "0.65 eV"}}, "failed": {"barrier for electrons": "an error in a change of 0.34 eV, against a bar of 0.17 and 0.33 for predicting no change"}}, "limits": "The atoms are at rest and the interfaces abrupt. Each layer is taken as coherent and uniform, whether or not it could be grown so. This method's gaps are mostly too small, by up to about 0.3 eV in cubic III–V compounds, 0.5 in cubic II–VI ones and 0.9 in ZnO, so it can close a narrow gap that is really open. Real interfaces between families mix and dope each other, which is left out. Against the centre of the top levels in cells of 256 atoms, in r²SCAN without spin–orbit coupling, an alloy's valence edge was mostly within 0.04 eV, but up to 0.12 too low in alloys of very unlike anions, whose highest, partly localised level lay up to 0.18 above it. The small cell also mixes the valleys, so the conduction edge can lie 0.3 eV above the cell's lowest level, and is then uncertain by about 0.1.", "definition": "A barrier is the step in energy that a carrier meets in passing from the first layer into the second, as the mean of the superlattice's two interfaces. For electrons it is the second layer's conduction edge less the first's, and for holes the first layer's valence edge less the second's.", "barriers_eV": {"HSE06": {"electrons": 0.118, "holes": -0.7}, "HSE06 with spin–orbit coupling": {"electrons": 0.118, "holes": -0.689}}, "alignment_as_calculated": "of type II, with electrons in the first layer and holes in the second, whose edges lie 2.05 eV apart, though its smaller barrier is near enough to zero for the method's error to change the type", "first_layer": {"material": "Zn0.625Cd0.375S", "cell": "one special quasirandom structure of 32 atoms", "unstrained_a_by_Vegards_law_A": 5.556, "mean_strain_in_plane_percent": -0.22, "strain_along_growth_axis_percent": 0.09, "mean_tensile_stress_in_plane_GPa": -0.1, "mean_bond_lengths_A": {"Cd–S": 2.515, "Zn–S": 2.342}, "band_gap_eV": {"HSE06": 2.752, "HSE06 with spin–orbit coupling": 2.737}, "HSE06_valleys_above_conduction_edge_eV": {"Γ": [0.0], "L": [1.53, 1.54, 1.51, 1.51], "X": [1.61, 1.61, 1.55], "Δ": [1.74, 1.74, 1.7]}, "splitting_of_top_two_valence_bands_from_its_parents_under_this_strain_eV": 0.011, "small_cells_own_highest_level_above_the_valence_edge_eV": 0.022, "structure_before_relaxing": {"cell_A": [[7.84, 0.0, 0.0], [0.0, 11.088, 0.0], [0.0, 0.0, 7.868]], "symbols": ["Zn", "S", "Zn", "S", "Zn", "S", "Zn", "S", "Zn", "S", "Zn", "S", "Cd", "S", "Cd", "S", "Zn", "S", "Zn", "S", "Cd", "S", "Zn", "S", "Cd", "S", "Zn", "S", "Cd", "S", "Cd", "S"], "positions_A": [[0.0, 0.0, 0.983], [0.0, 1.386, 2.95], [1.96, 2.772, 2.95], [1.96, 4.158, 0.983], [0.0, 0.0, 4.917], [0.0, 1.386, 6.884], [1.96, 2.772, 6.884], [1.96, 4.158, 4.917], [0.0, 5.544, 0.983], [0.0, 6.93, 2.95], [1.96, 8.316, 2.95], [1.96, 9.702, 0.983], [0.0, 5.544, 4.917], [0.0, 6.93, 6.884], [1.96, 8.316, 6.884], [1.96, 9.702, 4.917], [3.92, 0.0, 0.983], [3.92, 1.386, 2.95], [5.88, 2.772, 2.95], [5.88, 4.158, 0.983], [3.92, 0.0, 4.917], [3.92, 1.386, 6.884], [5.88, 2.772, 6.884], [5.88, 4.158, 4.917], [3.92, 5.544, 0.983], [3.92, 6.93, 2.95], [5.88, 8.316, 2.95], [5.88, 9.702, 0.983], [3.92, 5.544, 4.917], [3.92, 6.93, 6.884], [5.88, 8.316, 6.884], [5.88, 9.702, 4.917]]}, "structure_after_relaxing": {"cell_A": [[7.84, 0.0, 0.0], [0.0, 11.088, 0.0], [0.0, 0.0, 7.865]], "symbols": ["Zn", "S", "Zn", "S", "Zn", "S", "Zn", "S", "Zn", "S", "Zn", "S", "Cd", "S", "Cd", "S", "Zn", "S", "Zn", "S", "Cd", "S", "Zn", "S", "Cd", "S", "Zn", "S", "Cd", "S", "Cd", "S"], "positions_A": [[-0.0, 0.074, 1.017], [-0.0, 1.38, 2.951], [1.919, 2.7, 2.922], [1.839, 4.035, 1.005], [-0.0, 0.066, 4.883], [0.0, 1.326, 6.884], [1.916, 2.697, 6.927], [1.957, 3.906, 4.913], [0.0, 5.466, 1.025], [0.0, 7.011, 2.807], [1.917, 8.397, 2.901], [1.96, 9.877, 1.091], [0.0, 5.494, 4.84], [0.0, 6.78, 6.994], [1.911, 8.399, 6.926], [1.837, 9.739, 4.805], [3.92, 0.079, 1.021], [3.92, 1.508, 2.836], [5.921, 2.7, 2.922], [6.001, 4.035, 1.005], [3.92, 0.068, 4.897], [3.92, 1.459, 7.008], [5.924, 2.697, 6.927], [5.884, 3.906, 4.913], [3.92, 5.465, 1.044], [3.92, 7.155, 2.936], [5.923, 8.397, 2.901], [5.881, 9.877, 1.091], [3.92, 5.479, 4.836], [3.92, 6.92, 6.875], [5.929, 8.399, 6.926], [6.004, 9.739, 4.805]]}}, "second_layer": {"material": "AlP", "cell": "four atoms", "unstrained_a_by_Vegards_law_A": 5.463, "mean_strain_in_plane_percent": 1.48, "strain_along_growth_axis_percent": -0.84, "mean_tensile_stress_in_plane_GPa": 2.8, "mean_bond_lengths_A": {"Al–P": 2.383}, "band_gap_eV": {"HSE06": 2.17, "HSE06 with spin–orbit coupling": 2.166}, "HSE06_valleys_above_conduction_edge_eV": {"X": [0.0, 0.0, 0.03], "Δ": [0.17, 0.17, 0.2], "L": [1.16, 1.16, 1.36, 1.36], "Γ": [1.69]}, "r2SCAN_splitting_of_top_two_valence_bands_eV": 0.158, "structure_before_relaxing": {"cell_A": [[3.92, 0.0, 0.0], [0.0, 5.544, 0.0], [0.0, 0.0, 3.829]], "symbols": ["Al", "P", "Al", "P"], "positions_A": [[0.0, 0.0, 0.957], [0.0, 1.386, 2.872], [1.96, 2.772, 2.872], [1.96, 4.158, 0.957]]}, "structure_after_relaxing": {"cell_A": [[3.92, 0.0, 0.0], [0.0, 5.544, 0.0], [0.0, 0.0, 3.831]], "symbols": ["Al", "P", "Al", "P"], "positions_A": [[-0.0, -0.009, 0.958], [0.0, 1.395, 2.873], [1.96, 2.763, 2.873], [1.96, 4.167, 0.958]]}}, "superlattice_before_relaxing": {"cell_A": [[7.84, 0.0, 0.0], [0.0, 11.088, 0.0], [0.0, 0.0, 31.052]], "symbols": ["Zn", "S", "Zn", "S", "Zn", "S", "Zn", "S", "Zn", "S", "Zn", "S", "Cd", "S", "Cd", "S", "Zn", "S", "Zn", "S", "Cd", "S", "Zn", "S", "Cd", "S", "Zn", "S", "Cd", "S", "Cd", "S", "Zn", "S", "Zn", "S", "Zn", "S", "Zn", "S", "Zn", "S", "Zn", "S", "Cd", "S", "Cd", "S", "Zn", "S", "Zn", "S", "Cd", "S", "Zn", "S", "Cd", "S", "Zn", "S", "Cd", "S", "Cd", "S", "Al", "P", "Al", "P", "Al", "P", "Al", "P", "Al", "P", "Al", "P", "Al", "P", "Al", "P", "Al", "P", "Al", "P", "Al", "P", "Al", "P", "Al", "P", "Al", "P", "Al", "P", "Al", "P", "Al", "P", "Al", "P", "Al", "P", "Al", "P", "Al", "P", "Al", "P", "Al", "P", "Al", "P", "Al", "P", "Al", "P", "Al", "P", "Al", "P", "Al", "P", "Al", "P", "Al", "P", "Al", "P"], "positions_A": [[0.0, 0.074, 1.017], [0.0, 1.38, 2.951], [1.919, 2.7, 2.922], [1.839, 4.035, 1.005], [0.0, 0.066, 4.883], [0.0, 1.326, 6.884], [1.916, 2.697, 6.927], [1.957, 3.906, 4.913], [0.0, 5.466, 1.025], [0.0, 7.011, 2.807], [1.917, 8.397, 2.901], [1.96, 9.877, 1.091], [0.0, 5.494, 4.84], [0.0, 6.78, 6.994], [1.911, 8.399, 6.926], [1.837, 9.739, 4.805], [3.92, 0.079, 1.021], [3.92, 1.508, 2.836], [5.921, 2.7, 2.922], [6.001, 4.035, 1.005], [3.92, 0.068, 4.897], [3.92, 1.459, 7.008], [5.924, 2.697, 6.927], [5.884, 3.906, 4.913], [3.92, 5.465, 1.044], [3.92, 7.155, 2.936], [5.923, 8.397, 2.901], [5.881, 9.877, 1.091], [3.92, 5.479, 4.836], [3.92, 6.92, 6.875], [5.929, 8.399, 6.926], [6.004, 9.739, 4.805], [0.0, 0.074, 8.881], [0.0, 1.38, 10.816], [1.919, 2.7, 10.786], [1.839, 4.035, 8.869], [0.0, 0.066, 12.748], [0.0, 1.326, 14.749], [1.916, 2.697, 14.792], [1.957, 3.906, 12.778], [0.0, 5.466, 8.89], [0.0, 7.011, 10.671], [1.917, 8.397, 10.766], [1.96, 9.877, 8.956], [0.0, 5.494, 12.705], [0.0, 6.78, 14.858], [1.911, 8.399, 14.791], [1.837, 9.739, 12.67], [3.92, 0.079, 8.886], [3.92, 1.508, 10.701], [5.921, 2.7, 10.786], [6.001, 4.035, 8.869], [3.92, 0.068, 12.761], [3.92, 1.459, 14.873], [5.924, 2.697, 14.792], [5.884, 3.906, 12.778], [3.92, 5.465, 8.909], [3.92, 7.155, 10.801], [5.923, 8.397, 10.766], [5.881, 9.877, 8.956], [3.92, 5.479, 12.701], [3.92, 6.92, 14.74], [5.929, 8.399, 14.791], [6.004, 9.739, 12.67], [0.0, 11.079, 16.687], [0.0, 1.395, 18.602], [1.96, 2.763, 18.602], [1.96, 4.167, 16.687], [0.0, 11.079, 20.518], [0.0, 1.395, 22.433], [1.96, 2.763, 22.433], [1.96, 4.167, 20.518], [0.0, 11.079, 24.348], [0.0, 1.395, 26.264], [1.96, 2.763, 26.264], [1.96, 4.167, 24.348], [0.0, 11.079, 28.179], [0.0, 1.395, 30.094], [1.96, 2.763, 30.094], [1.96, 4.167, 28.179], [0.0, 5.535, 16.687], [0.0, 6.939, 18.602], [1.96, 8.307, 18.602], [1.96, 9.711, 16.687], [0.0, 5.535, 20.518], [0.0, 6.939, 22.433], [1.96, 8.307, 22.433], [1.96, 9.711, 20.518], [0.0, 5.535, 24.348], [0.0, 6.939, 26.264], [1.96, 8.307, 26.264], [1.96, 9.711, 24.348], [0.0, 5.535, 28.179], [0.0, 6.939, 30.094], [1.96, 8.307, 30.094], [1.96, 9.711, 28.179], [3.92, 11.079, 16.687], [3.92, 1.395, 18.602], [5.88, 2.763, 18.602], [5.88, 4.167, 16.687], [3.92, 11.079, 20.518], [3.92, 1.395, 22.433], [5.88, 2.763, 22.433], [5.88, 4.167, 20.518], [3.92, 11.079, 24.348], [3.92, 1.395, 26.264], [5.88, 2.763, 26.264], [5.88, 4.167, 24.348], [3.92, 11.079, 28.179], [3.92, 1.395, 30.094], [5.88, 2.763, 30.094], [5.88, 4.167, 28.179], [3.92, 5.535, 16.687], [3.92, 6.939, 18.602], [5.88, 8.307, 18.602], [5.88, 9.711, 16.687], [3.92, 5.535, 20.518], [3.92, 6.939, 22.433], [5.88, 8.307, 22.433], [5.88, 9.711, 20.518], [3.92, 5.535, 24.348], [3.92, 6.939, 26.264], [5.88, 8.307, 26.264], [5.88, 9.711, 24.348], [3.92, 5.535, 28.179], [3.92, 6.939, 30.094], [5.88, 8.307, 30.094], [5.88, 9.711, 28.179]]}, "superlattice_after_relaxing": {"cell_A": [[7.84, 0.0, 0.0], [0.0, 11.088, 0.0], [0.0, 0.0, 31.052]], "symbols": ["Zn", "S", "Zn", "S", "Zn", "S", "Zn", "S", "Zn", "S", "Zn", "S", "Cd", "S", "Cd", "S", "Zn", "S", "Zn", "S", "Cd", "S", "Zn", "S", "Cd", "S", "Zn", "S", "Cd", "S", "Cd", "S", "Zn", "S", "Zn", "S", "Zn", "S", "Zn", "S", "Zn", "S", "Zn", "S", "Cd", "S", "Cd", "S", "Zn", "S", "Zn", "S", "Cd", "S", "Zn", "S", "Cd", "S", "Zn", "S", "Cd", "S", "Cd", "S", "Al", "P", "Al", "P", "Al", "P", "Al", "P", "Al", "P", "Al", "P", "Al", "P", "Al", "P", "Al", "P", "Al", "P", "Al", "P", "Al", "P", "Al", "P", "Al", "P", "Al", "P", "Al", "P", "Al", "P", "Al", "P", "Al", "P", "Al", "P", "Al", "P", "Al", "P", "Al", "P", "Al", "P", "Al", "P", "Al", "P", "Al", "P", "Al", "P", "Al", "P", "Al", "P", "Al", "P", "Al", "P"], "positions_A": [[-0.0, -0.006, 0.895], [-0.0, 1.237, 2.898], [1.921, 2.572, 2.876], [1.847, 4.041, 1.019], [-0.0, -0.039, 4.856], [-0.0, 1.199, 6.871], [1.916, 2.573, 6.907], [1.956, 3.762, 4.879], [-0.0, 5.56, 0.886], [-0.0, 6.913, 2.822], [1.922, 8.28, 2.855], [1.96, 9.682, 0.95], [-0.0, 5.354, 4.816], [-0.0, 6.661, 6.961], [1.916, 8.28, 6.864], [1.84, 9.64, 4.747], [3.92, -0.002, 0.851], [3.92, 1.359, 2.755], [5.92, 2.572, 2.876], [5.993, 4.041, 1.019], [3.92, -0.025, 4.858], [3.92, 1.334, 6.99], [5.924, 2.573, 6.907], [5.884, 3.762, 4.879], [3.92, 5.559, 0.902], [3.92, 7.048, 2.965], [5.918, 8.28, 2.855], [5.88, 9.682, 0.95], [3.92, 5.337, 4.825], [3.92, 6.791, 6.862], [5.924, 8.28, 6.864], [6.0, 9.64, 4.747], [-0.0, -0.062, 8.868], [0.0, 1.246, 10.804], [1.918, 2.575, 10.754], [1.839, 3.917, 8.842], [0.0, -0.067, 12.746], [0.0, 1.292, 14.738], [1.931, 2.742, 14.852], [1.958, 3.79, 12.736], [-0.0, 5.353, 8.864], [0.0, 6.893, 10.649], [1.92, 8.279, 10.736], [1.962, 9.743, 8.916], [0.0, 5.367, 12.674], [0.0, 6.726, 14.808], [1.942, 8.369, 14.857], [1.842, 9.605, 12.652], [3.92, -0.048, 8.871], [3.92, 1.378, 10.69], [5.923, 2.575, 10.754], [6.001, 3.917, 8.842], [3.92, -0.057, 12.762], [3.92, 1.388, 14.868], [5.91, 2.742, 14.852], [5.883, 3.79, 12.736], [3.92, 5.351, 8.909], [3.92, 7.029, 10.817], [5.921, 8.279, 10.736], [5.878, 9.743, 8.916], [3.92, 5.358, 12.722], [3.92, 6.761, 14.821], [5.898, 8.369, 14.857], [5.998, 9.605, 12.652], [0.0, 11.194, 16.741], [0.0, 1.524, 18.632], [1.959, 2.878, 18.648], [1.955, 4.192, 16.69], [-0.0, 11.176, 20.532], [0.0, 1.501, 22.445], [1.959, 2.873, 22.462], [1.959, 4.29, 20.553], [0.0, 11.194, 24.368], [0.0, 1.517, 26.277], [1.962, 2.879, 26.307], [1.96, 4.273, 24.382], [0.0, 11.197, 28.18], [0.0, 1.446, 30.118], [1.942, 2.797, 30.116], [1.959, 4.272, 28.245], [-0.0, 5.52, 16.744], [-0.0, 7.035, 18.587], [1.961, 8.412, 18.639], [1.962, 9.898, 16.809], [-0.0, 5.657, 20.534], [-0.0, 7.049, 22.458], [1.959, 8.416, 22.477], [1.96, 9.805, 20.561], [0.0, 5.641, 24.369], [0.0, 7.041, 26.285], [1.961, 8.411, 26.296], [1.96, 9.823, 24.387], [0.0, 5.646, 28.206], [0.0, 7.026, 30.121], [1.942, 8.39, 30.078], [1.954, 9.833, 28.203], [3.92, 11.204, 16.787], [3.92, 1.529, 18.668], [5.882, 2.878, 18.648], [5.885, 4.192, 16.69], [3.92, 11.175, 20.554], [3.92, 1.503, 22.459], [5.882, 2.873, 22.462], [5.882, 4.29, 20.553], [3.92, 11.192, 24.374], [3.92, 1.511, 26.282], [5.879, 2.879, 26.307], [5.88, 4.273, 24.382], [3.92, 11.199, 28.194], [3.92, 1.486, 30.111], [5.899, 2.797, 30.116], [5.881, 4.272, 28.245], [3.92, 5.519, 16.734], [3.92, 7.029, 18.583], [5.879, 8.412, 18.639], [5.878, 9.898, 16.809], [3.92, 5.654, 20.528], [3.92, 7.051, 22.446], [5.881, 8.416, 22.477], [5.881, 9.805, 20.561], [3.92, 5.641, 24.352], [3.92, 7.039, 26.26], [5.879, 8.411, 26.296], [5.881, 9.823, 24.387], [3.92, 5.646, 28.178], [3.92, 7.114, 30.012], [5.899, 8.39, 30.078], [5.886, 9.833, 28.203]]}, "run_times": ["r²SCAN+rVV10 relaxation of a strained layer in VASP, 2 runs (4 to 32 atoms): 61 to 2,813 s each on 16 vCPUs (AMD EPYC, Intel Xeon).", "r²SCAN and HSE06 levels of a strained layer in VASP, 2 runs (4 to 32 atoms): 36 to 1,390 s each on 16 vCPUs (AMD EPYC).", "r²SCAN levels of a strained layer, without and with spin–orbit coupling, in VASP, 2 runs (4 to 32 atoms): 21 to 712 s each on 16 vCPUs (AMD EPYC, Intel Xeon).", "r²SCAN relaxation of the superlattice in VASP (128 atoms): 3,000 s on 60 vCPUs (AMD EPYC)."]}